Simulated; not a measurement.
{"formula": "Cr(Se2O5)(SeO4)", "space_group": "Cc", "property": "effective masses", "method": {"name": "r²SCAN without spin–orbit coupling or phonons, as the bare bands' conductivity masses, averaged over each edge's carriers at 300 K", "program": "The DFT code and BoltzTraP2 26.3.1", "known_error": "We have no test on magnets or on bands as narrow as its holes', whose masses depend strongly on the functional, and whose real carriers often hop as small polarons."}, "notes": ["A carrier's mass is the harmonic mean over directions.", "The distance to the next band is the least at one k-point, among the states within 0.1 eV of the edge.", "A density-of-states mass is that of one band with both spins which would hold as many carriers.", "The moments are held in their order, which a real crystal may have lost at 300 K. Another order, even of nearly the same energy, can halve or double a heavy mass.", "Coordinates of k are in the reciprocal axes of the conventional cell.", "The remaining notes are on the crystal's structure and ground state.", "r²SCAN can choose the wrong magnetic order, or give one to a crystal that really has none."], "caution": "Some of these results are doubtful; see the notes after them.", "values": {"electron_mass_mₑ": 1.8, "electron_masses_by_direction_mₑ": {"at 3° from the normal to the bc plane": 0.76, "at 3° from c": 4.2, "along b": 6.6}, "electron_density_of_states_mass_mₑ": 1.5, "effective_density_of_conduction_states_at_300_K_per_cm3": 4.4e+19, "conduction_bottom_at": "Γ", "distance_to_the_next_conduction_band_of_its_spin_eV": 0.43, "distance_to_the_conduction_bottom_of_the_other_spin_eV": 1.58, "hole_mass_mₑ": 6.8, "hole_masses_by_direction_mₑ": {"at 17° from c": 4.2, "at 17° from the normal to the bc plane": 8.3, "along b": 12}, "hole_density_of_states_mass_mₑ": 5.3, "effective_density_of_valence_states_at_300_K_per_cm3": 3.1e+20, "valence_top_at": "zone-boundary point k = (1, 0, 0)", "distance_to_the_next_valence_band_of_its_spin_eV": 0.02, "distance_to_the_valence_top_of_the_other_spin_eV": 0.47}, "structure": {"cell": {"a": 13.767, "b": 7.737, "c": 9.07, "beta": 127.82}, "sites": [["Cr", "4a", 0, 0.243, 0], ["Se", "4a", 0.0759, 0.4597, 0.7878], ["Se", "4a", 0.2496, 0.0062, 0.2571], ["Se", "4a", 0.3708, 0.478, 0.6357], ["O", "4a", 0.0579, 0.4562, 0.9554], ["O", "4a", 0.0651, 0.324, 0.2461], ["O", "4a", 0.1479, 0.1517, 0.0837], ["O", "4a", 0.1858, 0.0917, 0.832], ["O", "4a", 0.2383, 0.4378, 0.9164], ["O", "4a", 0.3111, 0.1057, 0.6855], ["O", "4a", 0.351, 0.154, 0.4206], ["O", "4a", 0.4232, 0.3286, 0.2463], ["O", "4a", 0.4509, 0.4665, 0.5519]], "relaxed_in": "r²SCAN", "starting_structure": "a calculated one from the Alexandria database"}, "ground_state": {"method": "r²SCAN", "program": "dft", "energy_above_hull_meV_per_atom": 73, "magnetic_order": "ferromagnetic"}, "notes_on_the_results": {"notes": ["The gap of these bands, 0.29 eV, is well under HSE06's, 1.69, but HSE06 can overstate the gaps of such compounds, so either may be the nearer.", "The real crystal may be a metal, without these band edges.", "The remaining notes are on the crystal's structure and ground state.", "Without a U, the gap in r²SCAN of a compound with moments on an open d shell can be several times too narrow."]}, "run_times": {"this_property": ["r²SCAN single point with band energies, 6 runs (26 atoms, 128 k-points, spin-polarised): from 42 s (bands at 1 k-point) to 3.6 min (bands at 320 k-points) on 16 vCPUs (AMD EPYC), summing to 14 min.", "BoltzTraP2, band interpolation and Boltzmann transport (26 atoms, 8 bands, 559 irreducible k-points): 5 s on 4 vCPUs (Intel Xeon).", "Together these used 3.6 vCPU-hours."]}}